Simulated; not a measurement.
{"material": "amorphous Ta₆₁Mg₃₉ oxide", "family": "amorphous high-κ oxides", "design": {"base": "Ta", "second": "Mg", "second_percent": 39, "third": null, "third_percent": 0, "fourth": null, "fourth_percent": 0, "nitrogen": 0}, "nominal_atomic_percent": {"Mg": 13.38, "O": 65.69, "Ta": 20.93}, "method": "The learned potential PET-MAD-S 1.6 cooled 6 melts of about 97 atoms (starting temperature 3900 to 4400 K) at 86 to 97 K/ps, with its pressure corrected to DFT's, to 45% of their starting temperature, and then to 300 K in a few ps. r²SCAN+rVV10 then relaxed each glass's atoms and volume at 0 K. Springs kept the hot anions from pairing. So fast a quench leaves more disorder than a real glass has, and the composition may really crystallise or unmix. VASP then calculated the cells in r²SCAN+rVV10 at one k-point, without spin. A cell counts as relaxed if no force is over 0.15 eV/Å. A learned potential proposes how the ions follow a strain or a field, and directions in which it slides are pinned. That can leave one cell's modulus a fifth too high. The moduli are Voigt's averages, an upper bound. Neighbours are counted within 1.32 times the cation's usual distance to its three nearest anions, and their means are over the cations. The mean bond length averages each kind of bond's median. The formation energy is from the elements' crystals and molecules, whose runs had their own cutoff and k-meshes, with no correction. The electrons' responses are plain r²SCAN's. The spectrum is of independent electrons on a finer mesh, with the empty bands raised by HSE06's shift. Tauc's line is fitted where α is 30,000 to 200,000 per cm, and no gap is given where it ends well below the cells' lowest transitions. The index is at 633 nm, from ε∞ in a finite field, with that spectrum's dispersion.", "check_against_measurements": {"summary": "Against measurements on dense films and bulk glasses of oxides and oxynitrides, this method's mean error, and its root-mean-square error in a change, were: density 1% low and 5% (45 cases); Young's modulus 18% low and 21% (29 cases); index 1% high and 3% (34 cases); dielectric constant κ 3% low and 37% (76 cases); Tauc gap 13% low and 23% (31 cases, and 1 with no value). Over amorphous materials of all sorts, they were 1% high and 2% for 50 bond lengths, and 1% high and 13% for 53 coordination numbers. No formation energy or thermal conductivity was compared.", "properties": {"density": {"bar": "met", "least_change_taken_as_resolved": "12%"}, "Young's modulus": {"bar": "missed, with an error in a change of 21% (23% among films), against a bar of 11% and 64% for predicting no change", "least_change_taken_as_resolved": "26%"}, "refractive index": {"bar": "missed, with an error in a change of 4.1% among films, against a bar of 3.5% and 19% for predicting no change", "least_change_taken_as_resolved": "7%"}, "dielectric constant κ": {"bar": "missed, with an error in a change of 37% (45% among films), against a bar of 15% and 90% for predicting no change", "least_change_taken_as_resolved": "57%"}, "Tauc gap": {"bar": "missed, with an error in a change of 23%, against a bar of 9% and 39% for predicting no change", "least_change_taken_as_resolved": "26%"}, "mean bond length": {"bar": "missed, with an error in a change of 2.7% among films, against a bar of 2% and 22% for predicting no change", "least_change_taken_as_resolved": "4%"}, "mean coordination number": {"bar": "missed, with an error in a change of 13% (15% among films), against a bar of 10% and 69% for predicting no change", "least_change_taken_as_resolved": "17%"}}}, "density_g_per_cm3": {"mean": 6.868, "standard_error": 0.096, "cells": 6}, "youngs_modulus_gpa": {"mean": 106.638, "standard_error": 3.494, "cells": 6}, "refractive_index": {"mean": 1.995, "standard_error": 0.014, "cells": 4}, "static_dielectric_constant": {"mean": 16.155, "standard_error": 0.537, "cells": 4}, "tauc_gap_ev": {"mean": 4.875, "standard_error": 0.043, "cells": 4}, "mean_coordination": {"mean": 5.585, "standard_error": 0.05, "cells": 6}, "mean_bond_length_angstrom": {"mean": 2.007, "standard_error": 0.004, "cells": 6}, "formation_energy_ev_per_atom": {"mean": -3.04, "standard_error": 0.006, "cells": 6}, "reuss_lower_bound_on_youngs_modulus_gpa": 93.519, "neighbours": {"Mg": {"O": {"number": 5.282, "median_distance_angstrom": 2.056}}, "O": {"Mg": {"number": 1.076, "median_distance_angstrom": 2.056}, "Ta": {"number": 1.841, "median_distance_angstrom": 1.978}}, "Ta": {"O": {"number": 5.779, "median_distance_angstrom": 1.978}}}, "spectrum": {"note": "Near and below the gap it includes the defect states that so fast a quench leaves.", "photon_energy_ev": [3.9, 4.4, 4.9, 5.4, 5.9, 6.4, 6.9, 7.4, 7.9], "epsilon_2": [0.0, 0.0, 0.033, 0.545, 1.824, 3.313, 4.529, 4.867, 4.784]}, "notes_on_the_results": {"remarks": ["HSE06's highest filled and lowest empty levels at Γ, which may be a defect's, lie 4.84, 5.00, 4.85, 4.80 eV apart in the cells. It puts the six levels on each side of the gap 1.09 eV further apart, on average, than r²SCAN does.", "Tauc's line is fitted to the cells' mean r²SCAN spectrum of independent electrons, raised by that much, where α is 30,000 to 200,000 cm⁻¹. α first reaches 10,000 cm⁻¹ at 5.05 eV and 100,000 cm⁻¹ at 5.60 eV.", "The cells' own indices are 2.000, 1.953, 2.011, 2.014, and those cells' mean density is 6.884 g/cm³."]}, "run_times": ["melt and quench on the learned potential PET-MAD-S 1.6 (with VASP's single points, to correct its pressure), 6 runs (96 to 103 atoms): 3,370 to 5,355 s each on 4 vCPUs (AMD EPYC, Intel Xeon).", "r²SCAN+rVV10 relaxation in VASP, 6 runs (96 to 103 atoms): 344 to 2,009 s each on 16 vCPUs (AMD EPYC, Intel Xeon).", "r²SCAN response to a field in VASP, 4 runs (96 to 103 atoms): 780 to 1,807 s each on 16 vCPUs (AMD EPYC, Intel Xeon).", "r²SCAN+rVV10 force constants in VASP, 4 runs (96 to 103 atoms): 432 to 883 s each on 16 vCPUs (AMD EPYC, Intel Xeon).", "r²SCAN+rVV10 elastic constants in VASP, 6 runs (96 to 103 atoms): 702 to 1,763 s each on 16 vCPUs (AMD EPYC, Intel Xeon).", "HSE06 levels in VASP, 4 runs (96 to 103 atoms): 175 to 391 s each on 16 vCPUs (AMD EPYC, Intel Xeon).", "r²SCAN optical spectrum in VASP, 4 runs (96 to 103 atoms): 365 to 618 s each on 16 vCPUs (AMD EPYC, Intel Xeon)."]}